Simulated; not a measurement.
{"title": "HF splitting its H–F bond, from starts over TiF₂ and O, on bare anatase TiO₂(001) (after 2 HF)", "sort": "a cation's further halogenation", "process": "chemical etching, by neutral molecules or atoms in a vacuum, with no ions, light or solvent", "equation": "*TiF₂ + HF(g) → *TiF₂–F + H (on 1 F)", "notation": "A star marks an atom that is bound to the rest of the solid, a dot a dangling bond, and (g) one molecule or atom in the gas. A cation is written with every halogen that touches it, shared ones included, and without its other anions, so that isn't its valence.", "surface": "bare anatase TiO₂(001). The surface had already been through *Ti + *O + HF(g) → *Ti–F + *O–H. Then came *TiF + *O + HF(g) → *TiF–F + *O–H. Each earlier step gave the lowest such product that a search found, whatever its barrier.", "molecules": ["HF, hydrogen fluoride"], "series": [{"series": "A molecule parts over two of the surface's atoms (the etchant: HF; the proton's relay: none; the earlier steps: 2 × HF on one cation; the atoms to which its halves are drawn: a cation and O)", "what_changes": "the surface and its site", "here": "bare anatase TiO₂(001); Ti and O"}, {"series": "A molecule parts over two of the surface's atoms (the etchant: HF; the proton's relay: none; the surface: bare anatase TiO₂(001); the atoms to which its halves are drawn: Ti and O; the earlier steps' gas: HF)", "what_changes": "the number of earlier steps on that atom", "here": "2"}, {"series": "A molecule parts over two of the surface's atoms (the etchant: HX; the proton's relay: none; the surface: bare anatase TiO₂(001); the earlier steps: 2 × HX on one Ti; the atoms to which its halves are drawn: Ti and O)", "what_changes": "the halogen X", "here": "F"}], "method": {"slab": "The slab was cut from the bulk crystal, with 4 trilayers, of which the lowest 2 are held. Its back is bare and relaxed. For this record DFT relaxed all but the 54 held atoms of the slab's 112 (Ti₃₆H₂O₇₂F₂), in a periodic cell of 11.33 by 11.33 Å at 90° (1.28 nm²) that is 25 Å high.", "dft": "Plane-wave PAW DFT in our DFT code, with a cutoff of 570 eV (around which the plane waves fade out), a 2×2 mesh of k-points shifted from Γ by 0.5 and 0.5 of a step, Gaussian smearing of 0.01 eV and a dipole correction. Each gas is one molecule in a box, at the same cutoff. Structures were converged on r²SCAN+rVV10's own forces, to 0.03 eV/Å unless a doubt says otherwise, by our optimiser, in which a learned potential only chooses the next point. Each energy is then a single point with a search for lower electronic states, magnetic ones included. The values in HSE06-D3(BJ), rev-vdW-DF2, RPBE and ωB97M-V are such single points on r²SCAN+rVV10's structures, and not those methods' own minima or saddles. RPBE has no dispersion term, so can put a state that dispersion binds, as it does a large adsorbed molecule, far too high. VASP 6.6.1 repeated r²SCAN+rVV10's single points, with its own PAW datasets and a cutoff of 600 eV.", "search": "Paths were searched with the potential PET-MAD (PET-MAD-S 1.6, learned from r²SCAN without spin), with D3(BJ) added. From 3 choices of reacting atoms it relaxed 291 poses with the bonds half made, tried to climb from 10 of them to saddles, and drove the bonds from 78 other starts, and found 8 paths, repeats included. 4 of the lowest paths were then tried in DFT. The record gives one that runs downhill from the gas if there is one, and otherwise the lowest, preferring those without side reactions. Each saddle has a negative curvature in DFT, and was followed down on both sides. A lower path, or another reaction altogether, may exist. Any barrier between the gas and the path's start wasn't searched for in DFT. Beside those counts, a second search from 24 new starts, with another learned potential, offered DFT one further path.", "zero_point_terms": "They are harmonic, from the vibrations of 12 atoms at and around the reacting bonds, with all the others held.", "warnings": "The optimiser's points go through the program's interface for dynamics, which can warn of a trajectory's energy whenever the search jumps to an unrelated structure. A real change of electronic state at a given structure shows against its single point, and is then listed as a doubt."}, "known_errors": ["This sort of step hasn't been checked against measurements. Where 17 saddles from the same search were set against experiments, mostly for small molecules on silicon and metals, r²SCAN+rVV10's energy from the gas was off by 0.38 eV on average (70% of their mean size), and too low in 16.", "In a random 44 steps with a whole barrier, a harder search from another seed moved that by a mean 0.04 eV (3%), and lowered no highest saddle by over 0.05 eV, but in two it found only a barrier 0.3 or 0.5 eV (5 or 48%) higher. Of eight with a partial or stray path, it lowered one by 1.05 eV (75% of those barriers' mean). Of 11 with no barrier, it gave a saddle in one. ", "Energies are electronic ones, extrapolated to no smearing, with no zero-point, thermal or entropy terms and no spin–orbit coupling. They hold for this slab and coverage, and the slab's size wasn't varied for this case.", "A surface that earlier steps prepared may not be in its lowest form. "], "doubts": ["This slab is the plain cut, which leaves out any reconstruction of the real clean face. An adsorbate can open its strained Ti–O–Ti bridges.", "Some of these results are doubtful; see the notes after them."], "reacting_bonds": {"mechanism_searched": "The molecule's F goes to Ti. Its H is drawn towards O, but may end elsewhere.", "site_and_mechanism": "over two bonded atoms", "bonds_to_form": ["Ti91–F113"], "bonds_to_break": ["F113–H114"], "pairs_that_the_search_drew_together": ["O82–H114"], "bonds_free_to_break_or_stay": ["Ti91–O82"]}, "outcome": "One saddle was found on the path. The reacting atom loses a halogen on the way, so the path doesn't end in the named product. The lowest product found is *TiF₂–F + H (on 1 O).", "values": [{"quantity": "barrier, on a path to another product", "definition": "The energy of the saddle less that of the adsorbed complex. The path itself starts 0.42 eV above the latter, and no barrier between those two was calculated.", "eV": {"r²SCAN+rVV10": 1.4, "HSE06-D3(BJ)": 1.33, "rev-vdW-DF2": 1.15, "RPBE": 0.8, "ωB97M-V": 1.44, "r²SCAN+rVV10 in VASP": 1.39}, "agreement": "The slab's 4 methods with dispersion span 0.29 eV, or 21% of r²SCAN+rVV10's value.", "zero_point_term_to_add_eV": {"r²SCAN+rVV10": -0.02}}, {"quantity": "saddle's energy from the gas, on a path to another product", "definition": "The energy of the saddle less that of the reactants apart. It's negative where the saddle lies below the gas's level.", "eV": {"r²SCAN+rVV10": 0.56, "HSE06-D3(BJ)": 0.61, "rev-vdW-DF2": 0.48, "RPBE": 0.53, "ωB97M-V": 0.69, "r²SCAN+rVV10 in VASP": 0.56}, "agreement": "The slab's 4 methods with dispersion agree on the sign, and span 0.21 eV, or 37% of r²SCAN+rVV10's value. RPBE, without dispersion, has the same sign as r²SCAN+rVV10.", "zero_point_term_to_add_eV": {"r²SCAN+rVV10": 0.05}}, {"quantity": "reverse barrier, with further reactions", "definition": "The energy of the saddle less that of the path's end. It isn't that of the equation as written, since other bonds have changed too (in the path's end, Ti91–F111 parted).", "eV": {"r²SCAN+rVV10": 1.4, "HSE06-D3(BJ)": 1.33, "rev-vdW-DF2": 1.15, "RPBE": 0.8, "ωB97M-V": 1.44, "r²SCAN+rVV10 in VASP": 1.39}, "agreement": "The slab's 4 methods with dispersion span 0.29 eV, or 21% of r²SCAN+rVV10's value.", "zero_point_term_to_add_eV": {"r²SCAN+rVV10": -0.02}}, {"quantity": "adsorption energy", "definition": "The energy of the adsorbed complex less that of the reactants apart. It's negative where the gas binds, before it reacts. Only places near the reacting sites were searched.", "eV": {"HSE06-D3(BJ)": -0.72, "rev-vdW-DF2": -0.67, "RPBE": -0.27, "ωB97M-V": -0.75}, "zero_point_term_to_add_eV": {"r²SCAN+rVV10": 0.07}}, {"quantity": "reaction energy, with further reactions", "definition": "The energy of the path's end less that of the reactants apart. It's negative where the step releases energy. The product is the minimum in which this path ends, and may not be the lowest. It isn't that of the equation as written, since other bonds have changed too (in the path's end, Ti91–F111 parted).", "eV": {"HSE06-D3(BJ)": -0.72, "rev-vdW-DF2": -0.67, "RPBE": -0.27, "ωB97M-V": -0.75}, "zero_point_term_to_add_eV": {"r²SCAN+rVV10": 0.07}}, {"quantity": "reaction energy to the lowest product found", "definition": "The energy of the same bond's splitting, to the lowest product found, which DFT met as it tried other paths and adsorbed forms, and relaxed again. No path to that product was calculated. This case's series take this value. In it O88 is bonded to Ti70, Ti97 and Ti91; Ti91 is bonded to F111, F113, F109, O88, O100 and O82; O106 is bonded to H114, Ti97 and Ti99; F113 is bonded to Ti91; H114 is bonded to O106.", "eV": {"r²SCAN+rVV10": -0.79, "HSE06-D3(BJ)": -0.56, "rev-vdW-DF2": -0.6, "RPBE": -0.22, "ωB97M-V": -0.62, "r²SCAN+rVV10 in VASP": -0.79}, "agreement": "The slab's 4 methods with dispersion agree on the sign, and span 0.23 eV, or 29% of r²SCAN+rVV10's value. RPBE, without dispersion, has the same sign as r²SCAN+rVV10."}], "states": {"about": "All of these are r²SCAN+rVV10's, unless a key names another method. An atom's number is its place in the cell, and a bonded neighbour is any atom within about 1.3 times the sum of the covalent radii, which at a saddle can be a mere contact. Energies count from the surface before the step, with any arriving gas far away. An imaginary wavenumber is from DFT's curvature along a direction that the optimiser's model gave, so its size is a lower limit. Stiff vibrations are the harmonic ones above 1300 cm⁻¹, of the atoms around the reacting bonds alone. A slab's gap and edges are those of the whole thin slab at its k-points, surface states and underside included, so they aren't the material's own. Those points omit Γ, so they can overstate even the slab's gap, and serve only to compare states. Where a molecule has no bound empty level, its LUMO is a state of its box. The dipole is the whole cell's, and is positive where its positive end is on top.", "in_order": [{"state": "the surface before the step", "is": "a minimum", "lengths_Å": {"Ti91–O82": 1.92}, "stiff_vibrations_per_cm": [3639], "bonded_neighbours_Å": {"O82": "Ti91 1.92, Ti94 1.95, Ti64 1.98", "Ti91": "F111 1.80, F109 1.90, O88 1.87, O82 1.92, O100 2.07, O73 2.08"}, "bader_charges_e": {"O82": -1.2, "Ti91": 2.43}, "gap_eV": {"r²SCAN+rVV10": 2.62, "HSE06-D3(BJ)": 3.77}, "band_edges_from_the_vacuum_eV": {"r²SCAN+rVV10": {"highest_filled": -7.26, "lowest_empty": -4.64}, "HSE06-D3(BJ)": {"highest_filled": -7.98, "lowest_empty": -4.21}}, "dipole_e_Å": -0.29}, {"state": "the arriving gas", "is": "a molecule of HF", "lengths_Å": {"F113–H114": 0.92}, "stiff_vibrations_per_cm": [4095], "bonded_neighbours_Å": {"F113": "H114 0.92", "H114": "F113 0.92"}, "bader_charges_e": {"F113": -0.72, "H114": 0.72}, "homo_lumo_gap_eV": {"r²SCAN+rVV10": 9.73, "HSE06-D3(BJ)": 10.74}}, {"state": "the adsorbed complex", "is": "a minimum off the path, the lowest that was found with the gas whole, which may lie at another site", "lengths_Å": {"F113–H114": 1.0, "F113–Ti94": 2.15, "H114–F111": 1.39}, "stiff_vibrations_per_cm": [2588, 3673], "bonded_neighbours_Å": {"Ti94": "O103 1.76, O82 1.94, O85 1.95, O76 2.01, O104 2.25, F113 2.15", "F111": "Ti91 1.94", "F113": "H114 1.00, Ti94 2.15", "H114": "F113 1.00"}, "bader_charges_e": {"Ti94": 2.34, "F111": -0.73, "F113": -0.76, "H114": 0.75, "sum over the atoms from the gas": -0.01}, "gap_eV": {"r²SCAN+rVV10": 2.62, "HSE06-D3(BJ)": 3.77}, "dipole_e_Å": -0.28, "other_bonds_since_the_reactants": "Ti94–F113 formed"}, {"state": "the path's start", "is": "a minimum", "energy_eV": -0.41, "lengths_Å": {"Ti91–F113": 4.12, "F113–H114": 0.96, "O82–H114": 4.12, "Ti91–O82": 1.92}}, {"state": "the saddle", "is": "a saddle", "energy_eV": 0.56, "lengths_Å": {"Ti91–F113": 3.84, "F113–H114": 1.0, "O82–H114": 3.28, "Ti91–O82": 1.91}, "angles_deg": {"H114–F113–Ti91": 44, "O82–Ti91–F113": 84}, "imaginary_wavenumber_per_cm": 176, "stiff_vibrations_per_cm": [2556, 3495], "bonded_neighbours_Å": {"O82": "Ti64 1.87, Ti91 1.91, Ti94 1.92", "Ti91": "F109 1.84, O73 1.87, O88 1.88, O82 1.91, O100 1.99", "F113": "H114 1.00", "H114": "F113 1.00"}, "bader_charges_e": {"O82": -1.14, "Ti91": 2.37, "F113": -0.78, "H114": 0.74, "sum over the atoms from the gas": -0.04}, "gap_eV": {"r²SCAN+rVV10": 2.62, "HSE06-D3(BJ)": 3.77}, "dipole_e_Å": -0.56, "other_bonds_since_the_reactants": "Ti94–F111 formed, and Ti91–F111 parted"}, {"state": "the path's end", "is": "a minimum", "lengths_Å": {"Ti91–F113": 1.94, "F113–H114": 1.39, "O82–H114": 2.43, "Ti91–O82": 1.94}, "stiff_vibrations_per_cm": [2564, 3677], "bonded_neighbours_Å": {"O82": "Ti91 1.94, Ti64 1.94, Ti94 1.94", "Ti91": "O88 1.84, O82 1.94, O73 1.95, O100 2.07, F109 1.88, F113 1.94", "F113": "Ti91 1.94", "H114": "F111 1.00"}, "bader_charges_e": {"O82": -1.19, "Ti91": 2.42, "F113": -0.73, "H114": 0.75, "sum over the atoms from the gas": 0.02}, "gap_eV": {"r²SCAN+rVV10": 2.62, "HSE06-D3(BJ)": 3.77}, "dipole_e_Å": -0.28, "other_bonds_since_the_reactants": "Ti94–F111 and F111–H114 formed, and Ti91–F111 parted"}]}, "structures": {"about": "Positions in Å of the reacting groups and the atoms that hold them, with the vacuum along +z. The minima and saddles are r²SCAN+rVV10's. The slab is periodic in its plane, so two bonded atoms may be printed a cell apart.", "the path's start": "Ti64 1.84 1.86 11.27; O73 -0.01 1.74 11.66; O82 1.84 1.94 13.25; O88 -1.85 1.82 13.28; Ti91 -0.03 1.92 13.68; Ti94 3.75 1.78 13.59; O100 0.22 -0.06 14.16; F109 -0.04 3.81 13.54; F111 0.04 2.15 15.52; F113 -0.12 3.68 17.41; H114 -0.06 3.00 16.75", "the saddle": "Ti64 1.95 1.85 11.22; O73 -0.02 1.72 11.68; O82 1.87 1.94 13.09; O88 -1.84 1.85 13.29; Ti91 0.02 1.86 13.55; Ti94 3.67 1.77 13.72; O100 0.14 0.04 14.34; F109 0.01 3.67 13.90; F111 1.81 1.78 15.42; F113 1.14 3.57 16.79; H114 1.47 2.81 16.23", "the path's end": "Ti64 1.90 1.86 11.27; O73 -0.02 1.74 11.68; O82 1.86 1.87 13.22; O88 -1.85 1.82 13.32; Ti91 -0.03 1.92 13.62; Ti94 3.74 1.72 13.72; O100 0.17 -0.05 14.22; F109 -0.05 3.79 13.46; F111 2.87 1.99 15.67; F113 0.51 2.32 15.44; H114 1.89 2.19 15.62"}, "notes_on_the_results": {"doubts": ["The path's start lies 0.42 eV above the adsorbed complex. No path up to it was converged, so a higher saddle may lie there.", "By the path's end, Ti91–F111 parted too. The search didn't ask for that, and the energies include it.", "Another proposed path, which might be lower, came to nothing in DFT. It reacted in another way first.", "One of the potential's lowest adsorbed complexes reacted as DFT relaxed it, by this step or another, so there may be a way with no barrier.", "At the saddle none of the step's own bonds is clearly forming or breaking: each is either well beyond a bond's length or little changed by the unstable mode, in which F111 moves most. So it's either a very loose saddle or that of another motion on the way, such as a group's turning. Values that rest on it are this path's, and a better path may lie lower."]}, "run_times": ["search for the lowest product with the learned potential PET-MAD and D3(BJ), 3 runs (110 to 114 atoms): 354 to 560 s each on 16 vCPUs (AMD EPYC, Intel Xeon).", "r²SCAN+rVV10 relaxation in our DFT code, with the learned potential PET-MAD choosing the steps, 16 runs (108 to 114 atoms): 71 to 625 s each on 16 vCPUs (AMD EPYC, AMD EPYC 9755, Intel Xeon).", "r²SCAN+rVV10 single point in our DFT code, with a search for lower electronic states, 19 runs (108 to 114 atoms): 203 to 789 s each on 16 vCPUs (AMD EPYC, AMD EPYC 9755, Intel Xeon, Intel Xeon 6975P-C, Intel Xeon Platinum 8259CL).", "r²SCAN+rVV10 relaxation of a molecule in our DFT code, with the learned potential PET-MAD choosing the steps (2 atoms): 11 s on 8 vCPUs (AMD EPYC).", "r²SCAN+rVV10 single point of a molecule in our DFT code, with a search for lower electronic states (2 atoms): 17 s on 8 vCPUs (AMD EPYC).", "relaxations with the learned potential PET-MAD and D3(BJ) (112 atoms): 488 s on 8 vCPUs (AMD EPYC).", "search for the step's paths with the learned potential PET-MAD and D3(BJ), 2 runs (114 atoms): 7,577 to 8,313 s each on 16 vCPUs (AMD EPYC, Intel Xeon).", "starts for a second search with the learned potential PET-MAD and D3(BJ), 2 runs (114 atoms): 326 to 417 s each on 8 vCPUs (AMD EPYC).", "searches for saddles and their ends with a learned potential, and not DFT, 2 runs (114 atoms): 52 to 60 s each on one shared H100.", "single points on a second search's paths with the learned potential PET-MAD and D3(BJ), 2 runs (114 atoms): 67 to 85 s each on 4 vCPUs (Intel Xeon).", "r²SCAN+rVV10 search for saddles and their ends in our DFT code, with the learned potential PET-MAD choosing the steps, 2 runs (114 atoms): 3,139 to 3,268 s each on 16 vCPUs (AMD EPYC).", "rev-vdW-DF2 single point in our DFT code, with a search for lower electronic states, 4 runs (112 to 114 atoms): 105 to 374 s each on 16 vCPUs (AMD EPYC, Intel Xeon, Intel Xeon 6975P-C).", "RPBE single point in our DFT code, with a search for lower electronic states, 4 runs (112 to 114 atoms): 128 to 210 s each on 16 vCPUs (AMD EPYC 9755, Intel Xeon).", "HSE06-D3(BJ) single point in our DFT code, with a search for lower electronic states, 4 runs (112 to 114 atoms): 34 to 41 s each on one H100.", "ωB97M-V single point in our DFT code, with a search for lower electronic states, 4 runs (112 to 114 atoms): 100 to 114 s each on one H100.", "rev-vdW-DF2 single point of a molecule in our DFT code, with a search for lower electronic states (2 atoms): 9 s on 8 vCPUs (AMD EPYC).", "RPBE single point of a molecule in our DFT code, with a search for lower electronic states (2 atoms): 6 s on 8 vCPUs (AMD EPYC).", "HSE06-D3(BJ) single point of a molecule in our DFT code, with a search for lower electronic states (2 atoms): 12 s on 8 vCPUs (AMD EPYC).", "ωB97M-V single point of a molecule in our DFT code, with a search for lower electronic states (2 atoms): 30 s on 8 vCPUs (AMD EPYC).", "r²SCAN+rVV10 force constants by finite differences in our DFT code, 7 runs (112 to 114 atoms): 1,272 to 2,707 s each on 16 vCPUs (AMD EPYC, AMD EPYC 9755, Intel Xeon, Intel Xeon 6975P-C).", "r²SCAN+rVV10 force constants by finite differences in our DFT code (2 atoms): 25 s on 8 vCPUs (AMD EPYC).", "rev-vdW-DF2 single points on 3 structures in our DFT code, with a search for lower electronic states (114 atoms): 343 s on 16 vCPUs (AMD EPYC).", "RPBE single points on 3 structures in our DFT code, with a search for lower electronic states (114 atoms): 471 s on 16 vCPUs (Intel Xeon).", "HSE06-D3(BJ) single points on 3 structures in our DFT code, with a search for lower electronic states (114 atoms): 104 s on one H100.", "ωB97M-V single points on 3 structures in our DFT code, with a search for lower electronic states (114 atoms): 302 s on one H100."]}